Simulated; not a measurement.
{"formula": "Ba2Ag3US6", "space_group": "C2/m", "property": "band gap", "method": {"name": "HSE06, without phonons or spin–orbit coupling", "program": "dft", "known_error": "We have no test on such magnets, and in our tests on four magnetic dioxides of actinides HSE06 missed the measured gap by 0.3 eV on average."}, "notes": ["Whether the gap is direct is judged in the zone of the magnetic cell, which is twice as large as the crystal's primitive cell and folds its bands.", "Spin–orbit coupling, which is left out, splits a partly filled f shell, and may change this gap markedly.", "The remaining notes are on the crystal's structure and ground state.", "A partly filled 5f shell has several states in r²SCAN, and a calculation can end in one that is up to 0.1 eV per atom above the lowest, with another gap and another ranking of the magnetic orders.", "The ground state's moments on uranium are the spins alone, without the orbital moments that spin–orbit coupling brings. The real moments on uranium, and their order, may be quite different, or they may vanish.", "r²SCAN puts the filled 5f levels of uranium too high and the empty ones too low, so the real gap may be much wider than r²SCAN's.", "r²SCAN+rVV10 can choose the wrong magnetic order, or give one to a crystal that really has none."], "caution": "The crystal's structure or ground state is in some doubt; see the notes after the results.", "values": {"band_gap_eV": 1.97, "gap_type": "indirect", "least_direct_gap_eV": 2.06, "band_gap_with_spin_orbit_eV": null}, "structure": {"cell": {"a": 7.425, "b": 14.074, "c": 6.024, "beta": 113.13}, "sites": [["Ag", "2a", 0, 0, 0], ["Ag", "4g", 0, 0.378, 0], ["Ba", "4h", 0, 0.1778, 0.5], ["U", "2d", 0, 0.5, 0.5], ["S", "4i", 0.2505, 0, 0.6996], ["S", "8j", 0.2229, 0.3605, 0.7812]], "relaxed_in": "r²SCAN+rVV10", "starting_structure": "a calculated one from the Alexandria database"}, "ground_state": {"method": "r²SCAN+rVV10", "program": "dft", "energy_above_hull_meV_per_atom": 39, "band_gap_eV": 1.19, "band_gap_with_spin_orbit_eV": 1.11, "magnetic_order": "antiferromagnetic", "kind_of_order_is_decided_in_this_method": false}, "notes_on_the_results": {"notes": ["HSE06 with spin–orbit coupling isn't set up here for magnets. The change that the coupling makes in r²SCAN+rVV10 would leave a gap of 1.89 eV, but what it does to this partly filled shell there needn't hold in HSE06.", "The remaining notes are on the crystal's structure and ground state.", "The magnetic order is undecided, since the lowest states are too close to rank with confidence.", "The gap depends on the order: in r²SCAN+rVV10 and on the same k-points, another state, with a net moment of 1.0 μB per formula unit, has a gap that is 0.09 eV narrower."]}, "run_times": {"this_property": ["HSE06 single point with band energies, 2 runs (24 atoms, 18 k-points, bands at 9 k-points, spin-polarised): 15 to 18 min each on 32 vCPUs (Intel Xeon).", "PBEsol+U single point, 2 runs (24 atoms, 6 k-points, spin-polarised): 26 to 46 s each on 4 vCPUs (AMD EPYC).", "PBEsol+U search for the lowest filling of the orbitals (24 atoms, 6 k-points, spin-polarised, light settings): 36 s on 4 vCPUs (AMD EPYC).", "Together these used 18 vCPU-hours."]}}